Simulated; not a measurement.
{"formula": "K3Pm3NpS8", "space_group": "R-3m", "property": "orbital make-up of the electronic states", "method": {"name": "r²SCAN+rVV10, with Löwdin's projections of the states", "program": "our DFT code", "known_error": "In our tests on 61 crystals, our DFT code and VASP agreed within 0.05 eV on a centre and 1 point on a share nine times in ten, but another choice of orbitals often changes a share by 10 to 60% of itself, and typically moves a centre by 0.1 eV, or by 0.3 for an early metal's d and 0.7 for a metal's p."}, "notes": ["Our DFT code projects the states on free atoms' orbitals, made orthogonal by Löwdin's method, and our own script averages over energy, so counts and shares are approximate.", "A shell's centre is the mean energy of the middle 80% of its filled states, over all its element's atoms, and its marks are the means around their 10% and 90% points. Its count includes its share of the bonds, so a formally empty shell has one too.", "Energies are from the valence-band top, and states are counted down to −12 eV, or −17 for K 3p, Pm 5d, Np 6d and S 3p. A shell may have gaps between its marks, so its centre is a mean and needn't be a level. Weight in a distant band can pull a mark far out, and the centre too.", "In reality the 5f states of Np are much changed by spin–orbit coupling and by correlation, which are left out, so their figures are only a rough guide.", "The shares of the highest filled and the lowest empty state are means over any states that are degenerate with them. Those within 0.3 eV can differ, since a flatter band nearby can outweigh that state.", "The rest of the states lies in shells that aren't named, such as most elements' outer s, or in no orbital, as between the atoms. Most metals' empty p shells aren't projected on, so their neighbours' counts and shares take in part of that weight.", "The d shells of Pm and Np are wide enough to take in part of the neighbours' states, so their weight in the filled states can be too high.", "The remaining notes are on the crystal's structure and ground state.", "Pm is calculated as trivalent, with its 4f electrons held in the core, so their moment and levels are left out. Its PAW file is pslibrary's, regenerated with an added f projector that was set by agreement with VASP.", "A partly filled 5f shell has several states in r²SCAN, and a calculation can end in one that is up to 0.1 eV per atom above the lowest, with another gap and another ranking of the magnetic orders.", "The ground state's moments on neptunium are the spins alone, without the orbital moments that spin–orbit coupling brings. The real moments on neptunium, and their order, may be quite different, or they may vanish.", "r²SCAN puts the filled 5f levels of neptunium too high and the empty ones too low, so the real gap may be much wider than r²SCAN's.", "The ground state's values with spin–orbit coupling are our DFT code's without it, plus the changes that VASP finds in r²SCAN, since our DFT code can't add it with our PAW files that hold 4f electrons in the core.", "r²SCAN+rVV10 can choose the wrong magnetic order, or give one to a crystal that really has none."], "caution": "The crystal's structure or ground state is in some doubt; see the notes after the results.", "structure": {"cell": {"a": 8.195, "c": 22.11}, "sites": [["K", "9d", 0.5, 0, 0.5], ["Pm", "9e", 0.5, 0, 0], ["Np", "3a", 0, 0, 0], ["S", "6c", 0, 0, 0.2639], ["S", "18h", 0.1603, 0.8397, 0.0672]], "relaxed_in": "r²SCAN+rVV10", "starting_structure": "a calculated one from the Alexandria database"}, "values": {"filled_shells": {"K 3p": {"electrons_per_atom": 6.0, "centre_eV": -13.23, "lower_mark_eV": -13.4, "upper_mark_eV": -12.9}, "Pm 5d": {"electrons_per_atom": 1.8, "centre_eV": null, "lower_mark_eV": null, "upper_mark_eV": -1.7}, "Np 6d": {"electrons_per_atom": 2.3, "centre_eV": null, "lower_mark_eV": null, "upper_mark_eV": -2.0}, "Np 5f": {"electrons_per_atom": 3.9, "centre_eV": -0.79, "lower_mark_eV": -1.9, "upper_mark_eV": -0.1}, "S 3p": {"electrons_per_atom": 4.8, "centre_eV": -2.0, "lower_mark_eV": -3.0, "upper_mark_eV": -1.1}}, "shares_within_0.3_eV_of_the_valence_band_top_percent": {"Np 5f": 67, "S 3p": 30, "Pm 5d": 1, "the rest": 2}, "shares_within_0.3_eV_of_the_conduction_band_bottom_percent": {"Np 5f": 82, "S 3p": 9, "Pm 5d": 7, "the rest": 2}, "shares_of_the_highest_filled_state_percent": {"Np 5f": 58, "S 3p": 40, "the rest": 2}, "shares_of_the_lowest_empty_state_percent": {"Np 5f": 81, "Pm 5d": 10, "S 3p": 7, "the rest": 2}}, "ground_state": {"method": "r²SCAN+rVV10", "program": "our DFT code", "energy_above_hull_meV_per_atom": 31, "magnetic_order_without_4f_moments": "antiferromagnetic"}, "notes_on_the_results": {"notes": ["Part of Pm 5d lies far down, among the s bands, which pull its lower mark down to −11.1 eV, and can pull its centre too, which comes out at −3.21 eV, so neither is given as a value.", "Part of Np 6d lies far down, among the s bands, which pull its lower mark down to −11.8 eV, and can pull its centre too, which comes out at −4.07 eV, so neither is given as a value.", "The highest energy at which K 3p holds most of the states is −13.12 eV, and the next band begins 0.75 eV above that.", "The remaining notes are on the crystal's structure and ground state.", "The spins lie 8.2 Å or more apart and hardly couple, so they would be paramagnetic at all but the lowest temperatures.", "The ground state's band edges weren't searched for again with spin–orbit coupling, so its gap with that may be too wide."]}, "run_times": {"this_property": ["Our DFT code, r²SCAN+rVV10 single point with density of states (30 atoms, 3×3×3 k-mesh, 245-point k-mesh for the density of states, spin-polarised): 1.8 min on 16 vCPUs (AMD EPYC)."]}}